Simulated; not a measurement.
{"formula": "C10H12N2O", "space_group": "P-1", "property": "Bader charges", "method": {"name": "r²SCAN+rVV10, with Bader's analysis of the density", "program": "our DFT code", "known_error": "In our tests on over 100 crystals, our DFT code's and VASP's mean charges of an element differed by 0.01 e in the median, and by about 0.3 e at most, in perchlorates, where our DFT code's match a calculation with all the electrons."}, "notes": ["Sites are numbered by element in the order of the structure's list, and are given only where an element's atoms differ by 0.05 e or more.", "A Bader charge is not an oxidation state: in a salt it's usually smaller, and in an alloy it also counts how the atoms share the space.", "Our own script averages the atoms' charges, and gives any maximum of the density on a bond between two like atoms of a non-metal or metalloid to those atoms.", "The remaining notes are on the crystal's structure and ground state.", "In a crystal of molecules, the gap in r²SCAN+rVV10 was typically 35 to 45% narrower than by G₀W₀ in our tests."], "values": {"mean_charges_e": {"C": 0.19, "H": 0.08, "O": -1.25, "N": -0.84}, "charges_of_unlike_sites_e": {"C1": -0.04, "C2": -0.04, "C3": -0.04, "C4": -0.03, "C5": 1.48, "C6": -0.05, "C7": 0.0, "C8": 0.0, "C9": 0.0, "C10": 0.66, "H1": 0.06, "H2": 0.06, "H3": 0.5, "H4": 0.07, "H5": 0.05, "H6": 0.01, "H7": 0.07, "H8": 0.02, "H9": 0.07, "H10": 0.04, "H11": 0.05, "H12": 0.0, "N1": -0.9, "N2": -0.79}, "mean_basin_volumes_Å3": {"C": 9.8, "H": 6.2, "O": 18.0, "N": 13.6}}, "structure": {"cell": {"a": 5.235, "b": 8.08, "c": 10.916, "alpha": 106.7, "beta": 95.05, "gamma": 89.82}, "sites": [["C", "2i", 0.0504, 0.1249, 0.2097], ["C", "2i", 0.0628, 0.198, 0.3424], ["C", "2i", 0.1201, 0.8481, 0.5875], ["C", "2i", 0.1407, 0.9955, 0.8527], ["C", "2i", 0.2257, 0.5406, 0.8644], ["C", "2i", 0.3141, 0.967, 0.6504], ["C", "2i", 0.3256, 0.0434, 0.7834], ["C", "2i", 0.368, 0.4401, 0.6421], ["C", "2i", 0.4228, 0.5598, 0.7772], ["C", "2i", 0.4705, 0.8311, 0.1548], ["H", "2i", 0.1112, 0.7915, 0.4842], ["H", "2i", 0.192, 0.1627, 0.1555], ["H", "2i", 0.1317, 0.6178, 0.0516], ["H", "2i", 0.1517, 0.0536, 0.9555], ["H", "2i", 0.2148, 0.2908, 0.3903], ["H", "2i", 0.1949, 0.478, 0.5946], ["H", "2i", 0.3281, 0.8057, 0.2152], ["H", "2i", 0.338, 0.3069, 0.6428], ["H", "2i", 0.388, 0.4628, 0.18], ["H", "2i", 0.4602, 0.0019, 0.5971], ["H", "2i", 0.4285, 0.6953, 0.7774], ["H", "2i", 0.4718, 0.5556, 0.4145], ["O", "2i", 0.0407, 0.4379, 0.8281], ["N", "2i", 0.2556, 0.6396, 0.9886], ["N", "2i", 0.457, 0.7524, 0.0338]], "relaxed_in": "r²SCAN+rVV10", "starting_structure": "a measured one from the Crystallography Open Database"}, "ground_state": {"method": "r²SCAN+rVV10", "program": "our DFT code", "energy_above_hull_meV_per_atom": 183, "magnetic_order": "none"}, "notes_on_the_results": {"notes": ["The remaining notes are on the crystal's structure and ground state.", "Its volume ends 11% smaller and its cell's b ends 9% shorter than in the measured structure from which it began. The calculation leaves out thermal and zero-point expansion."]}, "run_times": {"this_property": ["Our DFT code, r²SCAN+rVV10 single point with Bader charges (50 atoms, 96 k-points): 15 s on 16 vCPUs (AMD EPYC)."]}}